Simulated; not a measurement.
{"formula": "ThGeTe", "space_group": "I4/mmm", "property": "electric field gradients and quadrupole couplings", "method": {"name": "r²SCAN+rVV10", "program": "dft", "known_error": "In our tests on 74 crystals, 83 quadrupole couplings of various elements lay typically 10% from the measured ones, and within 25% four times in five, though small ones can be far off."}, "notes": ["The gradients are for atoms at rest. Vzz is the tensor's principal value of largest size. A coupling is the size of eQVzz/h, for the isotope's tabulated quadrupole moment Q (Stone, IAEA, INDC(NDS)-0833, 2021).", "Spin–orbit coupling is left out, which can move the gradients at and beside Th and Te. In our tests it moved some heavy elements' by next to nothing, and Bi's in Bi₂Se₃ by over half.", "We haven't compared a gradient at Th with measurement, so the known error doesn't cover it.", "The remaining notes are on the crystal's structure and ground state.", "A real form can lie above another if it is made at high pressure or temperature. DFT can also misrank two forms, as r²SCAN puts rutile above anatase, and hcp Co above bcc."], "caution": "Some of these results are doubtful; see the notes after them.", "values": {"sites": {"Th": {"Vzz_1e21_V_per_m2": 5.93, "asymmetry": 0.0, "isotope": "229Th", "quadrupole_coupling_size_MHz": 446, "highest_NQR_line_MHz": 134}, "Ge": {"Vzz_1e21_V_per_m2": -21.8, "asymmetry": 0.74, "Vzz_axis": "along c", "isotope": "73Ge", "quadrupole_coupling_size_MHz": 103, "highest_NQR_line_MHz": 16.4}, "Te": {"Vzz_1e21_V_per_m2": -2.61, "asymmetry": 0.0}}}, "structure": {"cell": {"a": 4.217, "c": 18.27}, "sites": [["Th", "4e", 0, 0, 0.1227], ["Ge", "4c", 0, 0.5, 0], ["Te", "4e", 0, 0, 0.3111]], "relaxed_in": "r²SCAN+rVV10", "starting_structure": "a calculated one from the Materials Project"}, "ground_state": {"method": "r²SCAN+rVV10", "program": "dft", "energy_above_hull_meV_per_atom": 9, "magnetic_order": "none"}, "notes_on_the_results": {"notes": ["By Löwdin's projections, Ge's p orbital along the axis of Vzz holds 1.15 electrons, and the two across it 0.79 each on average. These counts move charge from anions to cations, so they compare only between sites with like neighbours, and to about 0.03 electron. In our tests such counts followed large changes of a gradient, but not always those of about 10%.", "At Th and Te, a coarser mesh of k-points may change the gradient by up to a quarter, or by 0.04 × 10²¹ V/m² where it is small.", "The remaining notes are on the crystal's structure and ground state.", "The crystal lies 9 meV per atom above another structure of this formula, one from our own calculations in space group Imm2."]}, "run_times": {"this_property": ["r²SCAN+rVV10 single point with electric field gradients (6 atoms, 2,352 k-points): 10 s on 16 vCPUs (AMD EPYC).", "r²SCAN+rVV10 single point with electric field gradients (6 atoms, 1,125 k-points): 23 s on 4 vCPUs (AMD EPYC).", "r²SCAN+rVV10 single point (6 atoms, 576 k-points): 10 s on 4 vCPUs (AMD EPYC).", "Together these used 4.9 vCPU-minutes."]}}